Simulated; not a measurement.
{"formula": "GaPO2S2", "space_group": "P1", "property": "effective masses", "method": {"name": "r²SCAN without spin–orbit coupling or phonons, as the bare bands' conductivity masses, averaged over each edge's carriers at 300 K", "program": "The DFT code and BoltzTraP2 26.3.1", "known_error": "In our tests against HSE06 with spin–orbit coupling, r²SCAN's mean masses were 8% off for the electrons of 12 semiconductors and 13% off for the holes of nine, which were mostly too light."}, "notes": ["A carrier's mass is the harmonic mean over directions.", "The distance to the next band is the least at one k-point, among the states within 0.1 eV of the edge.", "Coordinates of k are in the reciprocal axes of the conventional cell.", "The remaining notes are on the crystal's structure and ground state.", "The gap in r²SCAN is typically 20 to 30% too narrow, by our tests."], "structure": {"cell": {"a": 5.099, "b": 5.349, "c": 5.424, "alpha": 94.08, "beta": 115.55, "gamma": 114.75}, "sites": [["Ga", "1a", 0, 0, 0], ["P", "1a", 0.4985, 0.2301, 0.7688], ["O", "1a", 0.2513, 1.0004, 0.8345], ["O", "1a", 0.7231, 0.1203, 0.7445], ["S", "1a", 0.2837, 0.3543, 0.4252], ["S", "1a", 0.759, 0.6021, 0.1072]], "relaxed_in": "r²SCAN", "starting_structure": "a calculated one from the Open Quantum Materials Database"}, "values": {"electron_mass_mₑ": 0.94, "electron_masses_by_direction_mₑ": {"at 17° from [111]": 0.43, "at 22° from [10−1]": 2.0, "at 14° from b": 2.9}, "electron_density_of_states_mass_mₑ": 2.0, "effective_density_of_conduction_states_at_300_K_per_cm3": 7.3e+19, "conduction_bottom_at": "near k = (−0.11, 0.18, 0.48)", "distance_to_the_next_conduction_band_eV": 0.88, "hole_mass_mₑ": 1.4, "hole_masses_by_direction_mₑ": {"at 4° from [101]": 0.79, "at 13° from the normal to the ac plane": 1.8, "at 13° from [10−1]": 2.9}, "hole_density_of_states_mass_mₑ": 1.5, "effective_density_of_valence_states_at_300_K_per_cm3": 4.7e+19, "valence_top_at": "zone-boundary point k = (0, 0.5, −0.5)", "distance_to_the_next_valence_band_eV": 0.84}, "ground_state": {"method": "r²SCAN", "program": "dft", "energy_above_hull_meV_per_atom": 83, "magnetic_order": "none"}, "run_times": {"this_property": ["r²SCAN single point with band energies, 4 runs (6 atoms, 80 k-points): from 5 s (bands at 1 k-point) to 15 s (bands at 226 k-points) on 4 vCPUs (AMD EPYC), summing to 44 s.", "r²SCAN single point with band energies, 2 runs (6 atoms, 80 k-points, bands at 320 k-points): 8 s each on 16 vCPUs (AMD EPYC).", "BoltzTraP2, band interpolation and Boltzmann transport (6 atoms, 2 bands, 729 irreducible k-points): 17 s on 4 vCPUs (AMD EPYC).", "Together these used 8.3 vCPU-minutes."]}}